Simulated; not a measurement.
{"formula": "KAsP2O8", "space_group": "R-3", "property": "band gap", "method": {"name": "HSE06, without phonons or spin–orbit coupling, but for the values that name the coupling", "program": "dft", "known_error": "In our tests on crystals other than halides to which it gave 4 to 6 eV, HSE06 missed 14 measured band gaps by 0.4 eV on average, nearly always too narrow, and 28 edges of absorption by as much, either way."}, "notes": ["HSE06's band edges were sought on its k-mesh, at points where the ground state's bands lie at or near their edges, and where its own levels pointed to a narrower gap. So a place that symmetry doesn't fix is usually taken from those bands, and is only rough.", "Coordinates of k are in the reciprocal axes of the conventional cell."], "structure": {"cell": {"a": 4.615, "c": 25.45}, "sites": [["K", "3a", 0, 0, 0], ["As", "3b", 0, 0, 0.5], ["P", "6c", 0, 0, 0.2312], ["O", "6c", 0, 0, 0.2893], ["O", "18f", 0.0008, 0.3714, 0.8756]], "relaxed_in": "r²SCAN", "starting_structure": "a calculated one from the Alexandria database"}, "values": {"band_gap_eV": 5.5, "gap_type": "indirect", "valence_top_at": "zone-boundary point k = (0, 0, 1.5)", "conduction_bottom_at": "Γ", "least_direct_gap_eV": 5.66, "least_direct_gap_at": "near k = (0, 0, 0.69)", "band_gap_with_spin_orbit_eV": 5.49}, "ground_state": {"method": "r²SCAN", "program": "dft", "energy_above_hull_meV_per_atom": 0, "band_gap_eV": 4.25, "magnetic_order": "none"}, "notes_on_the_results": {"notes": ["The gap with spin–orbit coupling is HSE06's, less the 0.01 eV that the coupling takes from the gap in r²SCAN on this structure."]}, "run_times": {"this_property": ["HSE06 single point with band energies (12 atoms, 32 k-points, bands at 3 k-points): 10 s on 16 vCPUs (Intel Xeon).", "r²SCAN+SOC single point with band energies (12 atoms, 64 k-points, with a search for the band edges over many further k-points): 9 s on 16 vCPUs (Intel Xeon).", "Together these used 5.1 vCPU-minutes.", "Of these, the runs added for a study of the band edges with spin–orbit coupling (methods run: r²SCAN+SOC) used 2.4 vCPU-minutes.", "A calculation may also rest on runs that weren't added for it."]}}